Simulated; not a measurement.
{"material": "IrIn3", "space_group": "Pnma (62)", "method": "Plane-wave PAW DFT in our DFT code, on a perfect, fully ordered crystal, which may really be disordered, or stable only at another pressure or temperature. The main method, r²SCAN, relaxed it at 0 K within its space group, and searched its primitive cell for a lower electronic or magnetic state. Its Fermi surface is in r²SCAN, PBEsol, LAK (the meta-GGA of Lebeda, Aschebrock and Kümmel), HSE06 and r²SCAN with spin–orbit coupling, all from that structure and any moments, with no further search. Spin–orbit coupling is left out unless it's named. The interpolated bands were cut into sheets at a row of energies, for a thermal mean at 295 K, and Chambers's formula was summed over the electrons' semiclassical orbits on them, without magnetic breakdown. Except in any section on phonons, the scattering isn't calculated. Every state is assumed to have either the same mean free path λ or the same relaxation time, whose size then cancels from the weak-field Hall coefficient. In r²SCAN, PBEsol, LAK, HSE06 and r²SCAN with spin–orbit coupling the sheets are the program's coarser ones, since the run with the usual ones failed. The Hall tensors for assumed scattering in r²SCAN, PBEsol, LAK, HSE06 and r²SCAN with spin–orbit coupling, at 295 K, and any bands' parts of them, come instead from further runs, in which our own code summed the weak-field limit of Chambers's formula over the sheets' triangles, with no orbits. Those sheets were cut at the usual accuracy, though in PBEsol, LAK and HSE06 without the program's optional refinement.", "definitions": "The Hall tensor R is that of E = (R B) × J, and is negative for electrons. Its mean is a third of its trace. The Hall density is 1/|eR|, from that mean, and counts the carriers only for a single round pocket. ρλ is the resistivity times an equal path, and its mean is that of the mean conductivity. The Hall mobility is the size of the mean R over the mean resistivity, so in an anisotropic metal it mixes directions. It's left out where the anisotropy is extreme, or puts it above the mobility for every choice of axes. The ballistic conductance is per area of the named plane. x lies along a, y in the plane of a and b, and z at right angles to both.", "tests": "Our tests, as shares of a Hall tensor's largest component (or of 0.5e-10 m³/C, if that is more), for assumed scattering: in the main method, finer meshes and sheets moved about 4,000 metals' tensors at 0 K by a median 0.3%, about one in 100 by over 10%, and the worst by 56%. Our own sum over the triangles stands in for the orbits where the usual sheets failed, where ρλ differs over tenfold between directions, or where the tensors at 0 and 295 K lie very far apart. In PBEsol, VASP with BoltzTraP2 repeated 131 cells of up to 8 atoms within a median 2.5% for equal paths and 5% for equal times, though a tenth were over about 20% off, and the worst 73%. The finer settings moved the mean transverse magnetoresistance at 100 T nm by a median 0.3% of itself and up to 20%, where it's over 0.001%. HSE06's k-mesh is twice as coarse as the others', and neither it nor the phonons' meshes were tested.", "lab_check": "Our Hall coefficients missed their lab check, which was fixed beforehand for equal paths. In 15 nonmagnetic compounds at room temperature, two of them silicides and none an aluminide, the main method's differed from the measured ones by a median 59%, with one sign wrong, and 5 of 14 elements' signs were wrong too. For equal times the compounds' differed by 57%, with no sign wrong. With the phonons' own scattering they differed by 39%, with no sign wrong, in the 14 that gave a value. Most of the measurements are of films or were read off figures, and three doubtful ones were left out. Other studies of three of our worst misses, which we looked for only afterwards, differ from those used by up to tenfold and lie nearer to ours, so these figures may overstate our errors up to twofold.", "series": ["The In–Ir system: Hall coefficients", "Crystals in Pnma with 4 Ir and 4+8 X in the primitive cell: Hall coefficients"], "doubts": ["Some of these results are doubtful; see the notes after them."], "with_the_phonons'_scattering": "Its phonons weren't calculated, so its stability is unchecked too.", "Hall_coefficient_at_295_K_for_assumed_scattering_1e-10_m3_C": {"r²SCAN": {"equal_mean_free_paths": {"field along a": 0.249, "field along b": 2.07, "field along c": 3.78, "mean": 2.03}, "equal_relaxation_times": {"field along a": 2.24, "field along b": 2.93, "field along c": 5.41, "mean": 3.53}}, "PBEsol": {"equal_mean_free_paths": {"field along a": 0.43, "field along b": 2.24, "field along c": 3.24, "mean": 1.97}, "equal_relaxation_times": {"field along a": 2.49, "field along b": 2.69, "field along c": 4.8, "mean": 3.33}}, "LAK": {"equal_mean_free_paths": {"field along a": -0.168, "field along b": 2.17, "field along c": 4.03, "mean": 2.01}, "equal_relaxation_times": {"field along a": 2.1, "field along b": 3.05, "field along c": 5.63, "mean": 3.59}}, "HSE06": {"equal_mean_free_paths": {"field along a": -0.052, "field along b": 2.43, "field along c": 3.93, "mean": 2.1}, "equal_relaxation_times": {"field along a": 2.68, "field along b": 3.35, "field along c": 5.37, "mean": 3.8}}, "r²SCAN with spin–orbit coupling": {"equal_mean_free_paths": {"field along a": 0.606, "field along b": 2.76, "field along c": 4.02, "mean": 2.46}, "equal_relaxation_times": {"field along a": 4.09, "field along b": 3.86, "field along c": 7.15, "mean": 5.03}}}, "its_mean_for_equal_paths": {"sign": "All 5 methods with a value have it positive, though they share that assumption.", "range_across_methods_1e-10_m3_C": 0.49, "as_percent_of_their_mean_size": 23.0}, "from_that_mean": {"r²SCAN": {"sign": "as of holes", "Hall_density_1e22_per_cm3": 3.07, "Hall_density_per_atom": 0.642, "Hall_mobility_for_each_nm_of_path_cm2_V_s": 0.946}, "PBEsol": {"sign": "as of holes", "Hall_density_1e22_per_cm3": 3.16, "Hall_density_per_atom": 0.662, "Hall_mobility_for_each_nm_of_path_cm2_V_s": 0.95}, "LAK": {"sign": "as of holes", "Hall_density_1e22_per_cm3": 3.1, "Hall_density_per_atom": 0.649, "Hall_mobility_for_each_nm_of_path_cm2_V_s": 0.896}, "HSE06": {"sign": "as of holes", "Hall_density_1e22_per_cm3": 2.97, "Hall_density_per_atom": 0.621, "Hall_mobility_for_each_nm_of_path_cm2_V_s": 0.946}, "r²SCAN with spin–orbit coupling": {"sign": "as of holes", "Hall_density_1e22_per_cm3": 2.54, "Hall_density_per_atom": 0.53, "Hall_mobility_for_each_nm_of_path_cm2_V_s": 0.995}}, "by_band_in_r²SCAN_for_equal_paths": {"about": "The bands near the Fermi level, upwards in energy, but for those with next to no part. Two that a screw axis sticks together on a face of the zone count as one.", "bands": [{"percent_of_the_conductivity": 50.1, "part_of_the_mean_Hall_coefficient_1e-10_m3_C": 7.91}, {"percent_of_the_conductivity": 49.8, "part_of_the_mean_Hall_coefficient_1e-10_m3_C": -5.79}, {"percent_of_the_conductivity": 0.1, "part_of_the_mean_Hall_coefficient_1e-10_m3_C": -0.085}]}, "magnetoresistance": {"about": "The rise of the resistivity in a field, in % and to no finer than 0.001, for equal paths. It depends only on the field times the path. A mean is over fields and currents along x, y and z. These values have no lab check.", "transverse_mean": {"r²SCAN": {"100 T nm": 3.3, "1000 T nm": 76.0}, "PBEsol": {"100 T nm": 3.5, "1000 T nm": 78.0}, "LAK": {"100 T nm": 3.1, "1000 T nm": 74.0}, "HSE06": {"100 T nm": 3.2, "1000 T nm": 76.0}, "r²SCAN with spin–orbit coupling": {"100 T nm": 3.9, "1000 T nm": 90.0}}, "longitudinal_mean": {"r²SCAN": {"100 T nm": 2.3, "1000 T nm": 38.0}, "PBEsol": {"100 T nm": 2.4, "1000 T nm": 38.0}, "LAK": {"100 T nm": 2.2, "1000 T nm": 38.0}, "HSE06": {"100 T nm": 2.2, "1000 T nm": 38.0}, "r²SCAN with spin–orbit coupling": {"100 T nm": 1.8, "1000 T nm": 30.0}}, "in_r²SCAN_at_100_T_nm": {"field along x": {"current along x": 1.7, "current along y": 2.5, "current along z": 3.0}, "field along y": {"current along x": 3.9, "current along y": 2.8, "current along z": 4.7}, "field along z": {"current along x": 2.2, "current along y": 3.4, "current along z": 2.3}}}, "Fermi_surface": {"r²SCAN": {"rho_lambda_1e-16_ohm_m2": {"along a": 22.8, "along b": 20.7, "along c": 21.2, "mean": 21.5}, "mean_speed_1e5_m_s": 5.74, "ballistic_conductance_1e15_S_m2": {"(001)": 0.362, "(100)": 0.349, "(010)": 0.371, "(110)": 0.336, "(101)": 0.344, "(011)": 0.351, "(111)": 0.345}}, "PBEsol": {"rho_lambda_1e-16_ohm_m2": {"along a": 21.6, "along b": 20.6, "along c": 20.2, "mean": 20.8}, "mean_speed_1e5_m_s": 5.47, "ballistic_conductance_1e15_S_m2": {"(001)": 0.376, "(100)": 0.365, "(010)": 0.378, "(110)": 0.345, "(101)": 0.36, "(011)": 0.363, "(111)": 0.359}}, "LAK": {"rho_lambda_1e-16_ohm_m2": {"along a": 23.6, "along b": 20.8, "along c": 23.1, "mean": 22.4}, "mean_speed_1e5_m_s": 5.84, "ballistic_conductance_1e15_S_m2": {"(001)": 0.34, "(100)": 0.335, "(010)": 0.364, "(110)": 0.329, "(101)": 0.324, "(011)": 0.332, "(111)": 0.327}}, "HSE06": {"rho_lambda_1e-16_ohm_m2": {"along a": 22.6, "along b": 21.2, "along c": 23.0, "mean": 22.2}, "mean_speed_1e5_m_s": 6.58, "ballistic_conductance_1e15_S_m2": {"(001)": 0.341, "(100)": 0.343, "(010)": 0.362, "(110)": 0.331, "(101)": 0.328, "(011)": 0.331, "(111)": 0.331}}, "r²SCAN with spin–orbit coupling": {"rho_lambda_1e-16_ohm_m2": {"along a": 25.1, "along b": 25.0, "along c": 24.2, "mean": 24.7}, "mean_speed_1e5_m_s": 5.29, "ballistic_conductance_1e15_S_m2": {"(001)": 0.315, "(100)": 0.309, "(010)": 0.311, "(110)": 0.295, "(101)": 0.302, "(011)": 0.305, "(111)": 0.301}}}, "at_0_K": {"Hall_coefficient_1e-10_m3_C": {"r²SCAN": {"equal_mean_free_paths": {"field along a": 0.3, "field along b": 1.41, "field along c": 4.45, "mean": 2.05}, "equal_relaxation_times": {"field along a": 2.57, "field along b": 2.87, "field along c": 5.52, "mean": 3.65}}}, "largest_change_of_a_component_with_finer_meshes_and_sheets_in_r²SCAN": {"equal_mean_free_paths": {"1e-10_m3_C": 0.015, "percent_of_the_largest_component": 0.3}, "equal_relaxation_times": {"1e-10_m3_C": 0.005, "percent_of_the_largest_component": 0.1}}}, "copper_calculated_likewise": {"Hall_coefficient_at_295_K_1e-10_m3_C": {"with_the_phonons'_scattering": {"r²SCAN": -0.399, "PBEsol": -0.389, "RPBE": -0.477}, "equal_mean_free_paths": {"r²SCAN": -0.357, "PBEsol": -0.358, "LAK": -0.35, "HSE06": -0.375}, "equal_relaxation_times": {"r²SCAN": -0.452, "PBEsol": -0.453, "LAK": -0.444, "HSE06": -0.472}}, "transverse_magnetoresistance_at_100_T_nm_percent": {"r²SCAN": 0.027, "PBEsol": 0.027, "LAK": 0.027, "HSE06": 0.028}}, "structure_in_r²SCAN": {"conventional_cell": {"lengths_A": [7.4827, 8.358, 5.3496], "angles_deg": [90.0, 90.0, 90.0]}, "primitive_vectors_A": [[7.4827, 0.0, 0.0], [0.0, 8.358, 0.0], [0.0, 0.0, 5.3496]], "fractional_sites": [["Ir", 0.1289, 0.25, 0.0623], ["Ir", 0.3711, 0.75, 0.5623], ["Ir", 0.8711, 0.75, 0.9377], ["Ir", 0.6289, 0.25, 0.4377], ["In", 0.4925, 0.25, 0.918], ["In", 0.0075, 0.75, 0.418], ["In", 0.5075, 0.75, 0.082], ["In", 0.9925, 0.25, 0.582], ["In", 0.1683, 0.5534, 0.8628], ["In", 0.3317, 0.4466, 0.3628], ["In", 0.8317, 0.0534, 0.1372], ["In", 0.6683, 0.9466, 0.6372], ["In", 0.8317, 0.4466, 0.1372], ["In", 0.6683, 0.5534, 0.6372], ["In", 0.1683, 0.9466, 0.8628], ["In", 0.3317, 0.0534, 0.3628]]}, "notes_on_the_results": {"doubts": ["In HSE06 the program warned of a possible lower state, with a gap or unpaired spins, though true metals can get that warning too. None was searched for.", "In r²SCAN its bands' parts of the mean Hall coefficient for equal paths nearly cancel, so unequal scattering could change even its sign."]}, "run_times": ["r²SCAN relaxation of the crystal, with a search for lower electronic states, in our DFT code (16 atoms): 570 s on 32 vCPUs (Intel Xeon).", "r²SCAN Fermi sheets at 295 K, with their orbits in a magnetic field, in our DFT code, in which at least one calculation stopped for want of memory: 192 s on 16 vCPUs (Intel Xeon).", "r²SCAN Fermi sheets at 295 K, with their orbits in a magnetic field, in our DFT code (16 atoms): 196 s on 16 vCPUs (Intel Xeon).", "r²SCAN Fermi sheets at 0 K, with their orbits in a magnetic field, in our DFT code, 2 runs (16 atoms): 103 to 286 s each on 16 vCPUs (AMD EPYC, Intel Xeon).", "PBEsol Fermi sheets at 295 K, with their orbits in a magnetic field, in our DFT code, in which at least one calculation stopped for want of memory: 363 s on 16 vCPUs (Intel Xeon).", "PBEsol Fermi sheets at 295 K, with their orbits in a magnetic field, in our DFT code (16 atoms): 191 s on 16 vCPUs (AMD EPYC 9755).", "LAK Fermi sheets at 295 K, with their orbits in a magnetic field, in our DFT code, in which at least one calculation stopped for want of memory: 156 s on 16 vCPUs (Intel Xeon).", "LAK Fermi sheets at 295 K, with their orbits in a magnetic field, in our DFT code (16 atoms): 71 s on 16 vCPUs (AMD EPYC 9R45).", "HSE06 Fermi sheets at 295 K, with their orbits in a magnetic field, in our DFT code, in which at least one calculation stopped for want of memory: 391 s on 16 vCPUs (AMD EPYC).", "HSE06 Fermi sheets at 295 K, with their orbits in a magnetic field, in our DFT code (16 atoms): 180 s on 16 vCPUs (Intel Xeon).", "r²SCAN with spin–orbit coupling Fermi sheets at 295 K, with their orbits in a magnetic field, in our DFT code, in which at least one calculation stopped for want of memory: 904 s on 16 vCPUs (Intel Xeon).", "r²SCAN with spin–orbit coupling Fermi sheets at 295 K, with their orbits in a magnetic field, in our DFT code (16 atoms): 142 s on 16 vCPUs (AMD EPYC).", "r²SCAN Fermi sheets at 295 K, for the sum over their triangles, in our DFT code (16 atoms): 463 s on 16 vCPUs (AMD EPYC).", "PBEsol Fermi sheets at 295 K, for the sum over their triangles, in our DFT code (16 atoms): 199 s on 16 vCPUs (Intel Xeon).", "LAK Fermi sheets at 295 K, for the sum over their triangles, in our DFT code (16 atoms): 154 s on 16 vCPUs (AMD EPYC).", "HSE06 Fermi sheets at 295 K, for the sum over their triangles, in our DFT code (16 atoms): 130 s on 16 vCPUs (AMD EPYC).", "r²SCAN with spin–orbit coupling Fermi sheets at 295 K, for the sum over their triangles, in our DFT code (16 atoms): 218 s on 16 vCPUs (AMD EPYC).", "r²SCAN with spin–orbit coupling Fermi sheets at 295 K, for the sum over their triangles, in our DFT code, in which at least one calculation stopped for want of memory (16 atoms): 457 s on 16 vCPUs (Intel Xeon).", "r²SCAN with spin–orbit coupling Fermi sheets at 295 K, for the sum over their triangles, in our DFT code (16 atoms): 657 s on 32 vCPUs (AMD EPYC)."]}